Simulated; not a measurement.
{"formula": "ScTe2", "space_group": "Cmcm", "property": "optical response and colour of a metal", "method": {"name": "r²SCAN+rVV10", "program": "dft", "known_error": "In our tests on 21 metals, its reflectance near 633 nm missed the measured one by 4 percentage points in the median, but by 19 to 28 in copper, TiN and AuAl₂, and in an earlier test by 38 in VN."}, "notes": ["The spectrum is that of independent particles, without local fields or spin–orbit coupling. The free electrons' damping isn't calculated, but taken as 0.1 eV. The transitions between bands are smeared by 0.1 eV, and their lifetimes, which would smooth peaks and dips, are left out.", "A reflectance is a flat surface's at normal incidence, and the colour is that of its mirror reflection in daylight. They and ε are means over polarisations. The film is free-standing and has that mean ε, and the sunlight is AM1.5G. The sphere is far smaller than the wavelength, and a value for a range is a mean over photon energy. The dip is the lowest clear local minimum from 390 to 750 nm, and its place is only rough.", "The lowest plasmon is taken as the first energy at which ε₁ rises through zero with an ε₂ under 2, or under 5 if that zero is sharp. The strongest peak of energy loss can lie far higher."], "caution": "Some of these results are doubtful; see the notes after them.", "structure": {"cell": {"a": 4.149, "b": 15.018, "c": 5.723}, "sites": [["Sc", "4c", 0, 0.1759, 0.25], ["Te", "4c", 0, 0.5335, 0.25], ["Te", "4c", 0, 0.8146, 0.25]], "relaxed_in": "r²SCAN+rVV10", "starting_structure": "a calculated one from the Alexandria database"}, "values": {"unscreened_plasma_energy_of_free_electrons_eV": 3.02, "least_unscreened_plasma_energy_over_polarisations_eV": 0.69, "polarisation_of_plasmon_and_onset": "along c", "lowest_plasmon_eV": 6.47, "interband_onset_eV": 0.97, "reflectance_percent": {"450 nm": 36, "550 nm": 42, "633 nm": 42, "650 nm": 42}, "permittivity_at_633_nm": {"ε1": 10, "ε2": 12}, "dip_in_reflectance": {"wavelength_nm": 440, "reflectance_percent": 36}, "interband_ε2": {"0.5 eV": 0.23, "0.75 eV": 0.48, "1 eV": 1.7, "1.25 eV": 4.0, "1.5 eV": 7.5, "2 eV": 12, "3 eV": 10, "5 eV": 6.4}, "colour_CIELAB": {"L*": 70, "a*": -1, "b*": 6, "C*": 6}, "sunlight_absorbed_by_an_opaque_piece_percent": 60, "daylight_through_a_10_nm_film_percent": 36, "width_of_hyperbolic_range_eV": 0.7, "absorption_of_a_small_sphere_in_water_um2_per_um3": {"400 to 700 nm": 12, "700 to 1350 nm": 4.1}, "mean_interband_ε2_from_800_to_2500_nm": 2.7}, "ground_state": {"method": "r²SCAN+rVV10", "program": "dft", "energy_above_hull_meV_per_atom": 64, "magnetic_order": "none"}, "notes_on_the_results": {"notes": ["The free electrons' plasma energy is 3.02 eV (0.9 along a, 0.7 along b and 5.1 along c). The plasmon is given for light polarised along c, where the crystal conducts best. That polarisation's ε₁ first rises through zero at 1.07 eV, but with an ε₂ of 5.3 that is too damped to count as a plasmon. The lowest zero that is sharp, or has little loss, is the plasmon at 6.47 eV. By axis, the lowest plasmons are: none under 8 eV (a zero at 0.24 eV is too damped) along a, none under 8 eV (a zero at 0.17 eV is too damped) along b and 6.47 eV (a zero at 1.07 eV is too damped) along c.", "Up to 8 eV, the mean ε₂ of the transitions between bands has local peaks of 12 at 2.1 eV, 12 at 3.5 eV and 5.9 at 7.4 eV. For light polarised along c, the ε₂ of the transitions between bands first reaches 1 at 0.97 eV. A clear window, in which it stays under 1 just above the plasmon, is looked for only where the plasmon lies under 5 eV.", "At 633 nm, by axis, ε is 14 + 9.3i along a, 15 + 6.3i along b and 1.5 + 19i along c. Depending on the polarisation, it reflects 38% along a, 37% along b and 52% along c, a contrast of 14 points by the unrounded values.", "Between 0.5 and 5 eV, a small sphere of it in water absorbs with its most prominent peak at 1.01 eV, where its cross-section for each volume is 9.2 μm² per μm³ and ε is −3.6 + 4.2i for the polarisation that absorbs most. By 5 eV that cross-section has risen further, to 59. The sphere's plasmon needs ε₁ near −3.5 and a small ε₂.", "From 0.3 eV, the lowest energy that is looked at, to 1.00 eV the crystal is hyperbolic: ε₁ is negative for one polarisation and positive for another, and in both larger in size than ε₂. The loss matters least at 0.66 eV, where ε is 10 + 0.60i along a, 11 + 1.0i along b and −41 + 8.9i along c. Its upper end is set by the negative ε₁, and just beyond it ε is −3.6 + 4.2i along c.", "Its free electrons move almost only along one direction. Such a metal often opens a gap by a Peierls distortion, which needs a larger cell or less symmetry than the relaxation allows.", "The remaining notes are on the crystal's structure and ground state.", "Another structure of this formula, one from Alexandria in space group Immm, lies 7 meV per atom below the crystal."]}, "run_times": {"this_property": ["r²SCAN+rVV10 single point with independent-particle optics (6 atoms, 360 k-points, 180-point k-mesh for the optics, 103 bands, k·p interpolation between the k-points): 64 s on 4 vCPUs (AMD EPYC)."]}}